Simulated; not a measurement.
{"formula": "SrSnO3", "space_group": "I4/mcm", "property": "vacancy", "of": {"defect": "O vacancy", "site": ["O", "8h", 0.1979, 0.6979, 0], "charge": 0}, "method": {"name": "r²SCAN supercell, relaxed in a fixed cell", "program": "dft", "known_error": "In 25 pure metals the vacancy's energy was 0.3 eV from the measured one on average and up to 1.1 eV off, and O's in twelve oxides 0.8 eV and up to 1.9; no alloy or metallic compound was checked, and of magnetic compounds only two oxides, whose O vacancies were 0.3 and 0.9 eV too high."}, "notes": ["It is in a supercell of 80 atoms that repeats every 11.4 Å.", "In the compound the chemical potential of O is at most its element's, and wherever it is lower, the vacancy costs less by as much.", "Only the neutral defect was calculated, though in a crystal with a gap a charged one may cost less.", "An element's sites are numbered in the order in which the structure lists them.", "The values leave out spin–orbit coupling.", "The remaining notes are on the crystal's structure and ground state.", "A real form can lie above another if it is made at high pressure or temperature. DFT can also misrank two forms, as r²SCAN puts rutile above anatase, and hcp Co above bcc.", "The gap in r²SCAN is typically 20 to 30% too narrow, by our tests."], "caution": "Some of these results are doubtful; see the notes after them.", "structure": {"cell": {"a": 5.675, "c": 8.225}, "sites": [["Sr", "4b", 0, 0.5, 0.25], ["Sn", "4c", 0, 0, 0], ["O", "4a", 0, 0, 0.25], ["O", "8h", 0.1979, 0.6979, 0]], "relaxed_in": "r²SCAN", "starting_structure": "a calculated one from the Materials Project"}, "values": {"formation_energy_with_its_atom_put_in_its_element_eV": 4.61, "the_same_with_no_atom_moved_eV": 4.84, "element_as": "O₂ molecules", "change_of_net_moment_muB": 0.0}, "ground_state": {"method": "r²SCAN", "program": "dft", "energy_above_hull_meV_per_atom": 7, "magnetic_order": "none"}, "notes_on_the_results": {"notes": ["Another defect let the crystal relax to a form that is 4 meV per atom lower, so the crystal is unstable at 0 K, and these numbers are for the undistorted form.", "Of the sites that DFT relaxed, the cheapest is O2.", "Relaxing moves the nearest atoms: 2 Sn by 0.15 Å inwards on average.", "The crystal's gap in r²SCAN is 2.55 eV, and the vacancy leaves 2.0 electrons in it, about 1.5 eV above the valence band (from 1.2 to 1.6 eV in this cell).", "A learned potential (PET-OMat) finds the crystal itself ready to distort, which may be its own error, so DFT started from the undistorted crystal. Other minima weren't looked for, and one may be lower. Also relaxed: O1, 0.10 eV higher (its largest move is Sn's 0.17 Å and its highest filled level lies about 1.6 eV above the valence band).", "The remaining notes are on the crystal's structure and ground state.", "The crystal lies 7 meV per atom above another structure of this formula, a measured one (COD 9014162) in space group Pnma."]}, "run_times": {"this_property": ["The learned potential PET-OMat, relaxations of a supercell with a vacancy (79 atoms, 2 defect positions): 1.8 min on 16 vCPUs (AMD EPYC).", "r²SCAN relaxation in a fixed cell, 3 runs (2×2×2 k-mesh): from 25 s (79 atoms, 7 steps) to 34 s (79 atoms, 5 steps) on 16 vCPUs (AMD EPYC), summing to 89 s.", "r²SCAN single point, 7 runs (79 atoms): from 20 s (2×2×2 k-mesh) to 36 s (2×2×2 k-mesh, spin-polarised) on 16 vCPUs (AMD EPYC), summing to 3.5 min.", "r²SCAN single point, 2 runs (10 atoms): 7 s (4×4×4 k-mesh) and 8 s (128 k-points) on 4 vCPUs (AMD EPYC).", "Together these used 1.8 vCPU-hours.", "Its runs, timed or not, include those on the perfect crystal, but not any shared ones behind its element's energy."]}}